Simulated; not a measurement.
{"formula": "MgZrZn3", "space_group": "Cmcm", "property": "surface energy and work function", "of": {"face": "(0 1 0)", "termination": "Mg, with Zn at 1.06 Å beneath it as cut"}, "method": {"name": "r²SCAN on a slab", "program": "dft", "known_error": "In our r²SCAN tests, work functions were 0.2 eV too low on average and up to 0.7 (37 faces of 16 crystals), and five elements' mean surface energies within 21% of measurement; compounds' are untested."}, "notes": ["The surface stress is rough: in our test on one face of a metal, it went from 0.8 to 1.9 N/m with the mesh and the thickness.", "The cut breaks 29.1 Mg–Mg (3.22 Å) and 14.5 Mg–Zn (2.84 Å) bonds per nm², for the two new faces together.", "The slab is bare and stoichiometric. A learned potential (PET-OMat) chose its cut and starting positions, from which r²SCAN relaxed it. A reconstruction may have been missed, and no other thickness was tried."], "values": {"surface_energy_J_per_m2": 0.78, "work_function_eV": 3.73, "tensile_surface_stress_averaged_over_directions_N_per_m": 1.5, "outer_atoms_move_out_from_slab_middle_A": {"Mg": -0.06}}, "structure": {"cell": {"a": 3.186, "b": 25.165, "c": 4.319}, "sites": [["Mg", "4c", 0, 0.2145, 0.25], ["Zr", "4c", 0, 0.9279, 0.25], ["Zn", "4c", 0, 0.3275, 0.25], ["Zn", "4c", 0, 0.5244, 0.25], ["Zn", "4c", 0, 0.6221, 0.25]], "relaxed_in": "r²SCAN", "starting_structure": "a calculated one from the Alexandria database", "slab": {"atoms": 10, "thickness_A": 12.6, "surface_cell": {"a": 3.19, "b": 4.32, "gamma": 90.0}}}, "ground_state": {"method": "r²SCAN", "program": "dft", "energy_above_hull_meV_per_atom": 44, "magnetic_order": "none"}, "run_times": {"this_property": ["The learned potential PET-OMat, first guess at the structure, which DFT may not use (10 atoms): 8 s on 4 vCPUs (AMD EPYC).", "The learned potential PET-OMat, screening and relaxations of candidate slabs, 3 runs (at most 112 atoms): from 38 s (1 face) to 5.3 min (14 faces) on 16 vCPUs (AMD EPYC), summing to 7.2 min.", "r²SCAN relaxation in a fixed cell, 4 runs (cell with vacuum): from 13 s (10 atoms, 108 k-points, 4 steps) to 86 s (30 atoms, 36 k-points, 5 steps) on 16 vCPUs (Intel Xeon), summing to 3.6 min.", "r²SCAN single point (10 atoms, 221 k-points, cell with vacuum): 37 s on 4 vCPUs (Intel Xeon).", "r²SCAN single point, 6 runs: from 22 s (10 atoms, 1,360 k-points) to 2.3 min (30 atoms, 85 k-points, cell with vacuum) on 16 vCPUs (Intel Xeon), summing to 6.0 min.", "Together these used 4.5 vCPU-hours.", "These runs were for 4 cuts of its faces together."]}}